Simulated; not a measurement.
{"formula": "Hf2CrCo3", "space_group": "R-3m", "property": "magnetic ordering temperature, exchange couplings and magnons", "method": {"name": "r²SCAN linear response, with a classical Monte Carlo", "program": "The DFT code and UppASD 6.0.2"}, "notes": ["The spins are turned slightly, with all the electrons free to relax, and the energy is mapped on E = −Σ J e·e over pairs of unit vectors, so a positive J favours parallel spins.", "The Curie–Weiss temperature is much rougher than an ordering temperature, and can have the wrong sign where couplings compete.", "A coupling's neighbours are the number of such pairs that an atom of its first site has, on average.", "The values leave out spin–orbit coupling.", "The remaining notes are on the crystal's structure and ground state.", "r²SCAN puts the magnetic metals Cr, Fe and Co too low in energy beside many of their compounds, so one that has been made can seem unstable, most of all where that element is among its competing phases.", "r²SCAN can give a metal moments that are too large, or that the real one lacks, and can choose the wrong order."], "caution": "Some of these results are doubtful; see the notes after them.", "structure": {"cell": {"a": 4.935, "c": 12.093}, "sites": [["Hf", "6c", 0, 0, 0.375], ["Cr", "3a", 0, 0, 0], ["Co", "9d", 0.5, 0, 0.5]], "relaxed_in": "r²SCAN", "starting_structure": "a calculated one, made by putting other elements into a structure from the Materials Project or the Crystallography Open Database and relaxing it with the learned potential PET-OMat"}, "values": {"curie_temperature_K": 573, "mean_field_temperature_K": 806, "curie_weiss_temperature_K": 790, "model_keeps_the_order": true, "magnon_bandwidth_meV": 523, "spin_wave_stiffness_meV_Å2": 346, "exchange_stiffness_pJ_per_m": 8.7, "mean_spins_with_what_they_induce_μB": {"Cr": 2.08, "Co": 1.08}, "chief_couplings": [{"pair": "Co–Co", "distance_Å": 2.47, "neighbours": 4, "J_meV": 35.9}, {"pair": "Co–Co", "distance_Å": 4.27, "neighbours": 4, "J_meV": 3.8}, {"pair": "Co–Co", "distance_Å": 4.27, "neighbours": 4, "J_meV": -0.7}, {"pair": "Co–Co", "distance_Å": 4.94, "neighbours": 2, "J_meV": 5.2}, {"pair": "Co–Co", "distance_Å": 4.94, "neighbours": 4, "J_meV": -2.3}, {"pair": "Co–Co", "distance_Å": 4.94, "neighbours": 6, "J_meV": -0.8}, {"pair": "Cr–Co", "distance_Å": 2.47, "neighbours": 6, "J_meV": 23.9}, {"pair": "Cr–Co", "distance_Å": 5.52, "neighbours": 12, "J_meV": 1.2}, {"pair": "Cr–Cr", "distance_Å": 4.94, "neighbours": 6, "J_meV": 16.3}, {"pair": "Cr–Cr", "distance_Å": 4.94, "neighbours": 6, "J_meV": -5.3}, {"pair": "Cr–Cr", "distance_Å": 6.98, "neighbours": 6, "J_meV": 5.6}]}, "ground_state": {"method": "r²SCAN", "program": "dft", "energy_above_hull_meV_per_atom": 121, "magnetic_order": "ferromagnetic"}, "notes_on_the_results": {"notes": ["In this calculation it is a metal. The moment on Hf (0.40 μB) counts as induced, and not as a spin. Induced moments are by Hirshfeld's partitioning.", "All of one atom's couplings add up to: Cr +258, Co +184 meV. The model fades them out between 12 and 24 Å, and each sum is of the faded ones, though the chief couplings are given whole.", "In the model this order is stable against every small turn, so no spiral, canting or other order lies lower.", "Pairs with the small moments of Co carry 85% of the couplings. Such moments change their size as they turn, which the model leaves out, so the temperatures are rough.", "The magnons are from linear spin-wave theory without anisotropy. Their stiffness is the geometric mean of three principal values that run from 300 to 460 meV Å². The higher magnons would be broadened by the electrons' spin flips.", "The response is on a k-mesh of 1,024 points, with a smearing of 0.1 eV.", "A metal's distant couplings converge slowly. In our test on 142 metals of up to 16 atoms, by the force theorem, a k-mesh 1.5 times as fine, with the couplings faded out by 36 Å, changed the mean-field temperature by a median 1%. It changed those stiffnesses and magnon speeds that we would give as values by a median 3%, and one in ten by over 14%, and it reversed the order's stability against small turns in 9 of the metals."]}, "run_times": {"this_property": ["r²SCAN single point (6 atoms, 6×6×6 k-mesh, spin-polarised, light settings): 9 s on 4 vCPUs (AMD EPYC).", "r²SCAN single point with exchange couplings (6 atoms, 1,024 k-points, spin-polarised): 5.0 min on 8 vCPUs (Intel Xeon).", "UppASD, classical Heisenberg Monte Carlo temperature scan with the model's ground state and spin waves (4 spins and 5,416 couplings per cell, supercells of some thousands of spins): 8.0 min on 4 vCPUs (AMD EPYC).", "Together these used 72 vCPU-minutes."]}}